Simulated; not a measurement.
{"formula": "CaZr2TeO8", "space_group": "Cmmm", "property": "point defect", "of": {"defect": "Li on Ca's site"}, "method": {"name": "HSE06 supercell at one k-point, with the atoms held where r²SCAN left them after a search in PBEsol, and corrected for its size", "program": "VASP 6.6.1, with our DFT code for the band gap and the permittivities, and pydefect 0.10.1 for the correction", "known_error": "Only two deep acceptors' levels were checked, which were 0.06 and 0.13 eV deeper than measured; it binds localised holes less deeply than our study in r²SCAN, by up to 2 eV in the widest gaps."}, "notes": ["Charges from +1 to −1 were calculated, in a supercell of 48 atoms whose images lie 9.5 Å apart. There, at one mean-value k-point, away from Γ, VASP relaxed nine defect structures with PBEsol, and then, with r²SCAN, the best at each charge that the defect held. A relaxation stops, often at its first step in the second functional, once it is predicted to gain under 4 meV more in the first or 8 meV in the second, and that gain is counted. One that runs out of steps may have up to 50 meV left. The size correction (after Kumagai and Oba) uses a static permittivity of 15.9 to 19.2 by axis.", "VASP then ran HSE06 on three of the defect's structures and on the perfect cell, with the atoms held. Those are the states that were stable in r²SCAN or might become so, and the hybrid hasn't tested any other charge. The valence-band top is the perfect cell's highest level, moved by r²SCAN's step from its k-point to the true top, and the gap of 3.9 eV is HSE06's by our DFT code. These values leave out spin–orbit coupling, which hardly changes the ground state's gap.", "This Li has no valence electron left to give once the defect's charge is −1, so at +1 the further holes are on the host's atoms. Only the nearest neighbours are listed, so longer bonds may be left out.", "The remaining notes are on the crystal's structure and ground state.", "The gap in r²SCAN is typically 20 to 30% too narrow, by our tests."], "caution": "Some of these results are doubtful; see the notes after them.", "values": {"host_band_gap_eV": 3.94, "stable_charges": [1, -1], "transition_levels": [{"charges": "+1/-1", "above_valence_band_eV": 0.83, "below_conduction_band_eV": 3.11}]}, "structure": {"cell": {"a": 6.759, "b": 6.889, "c": 6.605}, "sites": [["Ca", "2a", 0, 0, 0], ["Zr", "4l", 0, 0.5, 0.2442], ["Te", "2d", 0, 0, 0.5], ["O", "4i", 0, 0.3204, 0], ["O", "4j", 0, 0.285, 0.5], ["O", "8o", 0.195, 0, 0.2894]], "relaxed_in": "r²SCAN", "starting_structure": "a calculated one from the Alexandria database"}, "ground_state": {"method": "r²SCAN", "program": "our DFT code", "energy_above_hull_meV_per_atom": 63, "magnetic_order": "none"}, "notes_on_the_results": {"notes": ["As the Fermi level rises through the gap, the defect's charge goes from +1 to −1. (+1/−1) lies 0.83 eV above the valence-band top and 3.11 eV below the conduction-band bottom. It takes more than one electron at once (negative U), and there the charge 0 lies 0.13 eV higher.", "Counting from the valence-band top, the study from r²SCAN's energies, in the same gap, has (+1/0) unsettled at 0.48 eV; (0/−1) at 0.82 eV. That study's energy at a charge of 0 isn't plain r²SCAN's, whose self-interaction tends to spread a carrier. The trapped hole's energy is taken from its orbital, as calculated in the same structure without that carrier.", "At a charge of −1, it has 6 O at 2.11 to 2.31 Å, where Ca had 6 O at 2.21 to 2.32 Å. At a charge of +1, it has 5 O at 1.90 to 2.28 Å, where Ca had 6 O at 2.21 to 2.32 Å (of which 1 O is now 3.04 Å away), and lies 0.3 Å off the site, and two O have formed a bond of 1.53 Å.", "With self-interaction taken out, the study in r²SCAN traps a hole 0.82 eV from the valence-band top, at a charge of 0. Methods can differ by half an eV or more on such a carrier, even on one structure.", "HSE06 often makes so wide a gap too narrow, by a few tenths of an eV or, in the widest, by over 2 eV, so levels may lie further from one edge or both than is given, and one just inside the true gap may be missed."]}, "run_times": {"this_property": ["Our DFT code, r²SCAN single point (12 atoms, 72 k-points): 8 s on 4 vCPUs (Intel Xeon).", "Our DFT code, HSE06 single point (12 atoms, 64 k-points): 36 s on 16 vCPUs (Intel Xeon).", "Our DFT code, r²SCAN single point with band energies (12 atoms, 108 k-points, bands at 4 k-points): 10 s on 4 vCPUs (Intel Xeon).", "Our DFT code, r²SCAN DFPT Γ-point phonons, permittivity and Born charges with their ground state (12 atoms, 72 k-points, further k-points of its own for the field's response): 27 s on 16 vCPUs (AMD EPYC).", "pydefect, finite-size charge corrections, 17 runs: 2 to 3 s each on 4 vCPUs (AMD EPYC), summing to 45 s.", "Its runs, timed or not, include those on the perfect crystal, and the semilocal search for the defect's structures."]}}